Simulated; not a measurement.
{"formula": "MnCrVO4", "space_group": "Imma", "property": "phonon spectrum", "method": {"name": "harmonic phonons by finite displacements in r²SCAN+U", "program": "Our DFT code for the forces and phonopy 4.13 for the interpolation, with our own scripts for the force constants and sums", "known_error": "In our tests of r²SCAN, 11 of 136 crystals with a measured structure had an imaginary mode, and in 7 crystals whose lowest mode was at 20i to 73i cm⁻¹, VASP's lay within 9 cm⁻¹ of it."}, "notes": ["The force constants are from frozen waves at 6 distinct wavevectors, on a superlattice that is at least 11 Å across.", "Its magnetic state has less symmetry than its space group, as has any distortion that comes with it, which can split modes, and where it makes two kinds of one named point, the softer is listed.", "The LO–TO splitting is from Born charges and ε∞ found by perturbation theory in our DFT code with PBEsol+U, on the crystal as relaxed in PBEsol+U, with a U of 2.8 eV on Cr, 3.9 eV on Mn and 2.4 eV on V, so the longitudinal modes and the highest frequency are less sure than the rest.", "The optical frequencies at Γ are without the shift of the longitudinal modes.", "The zone's boundary is listed only where a wave doubles the cell.", "The forces are those of its calculated ferrimagnetic order at 0 K.", "The dispersion's lines are in the reciprocal axes of the conventional cell, and run from Γ up to the wave that doubles the primitive cell. A point with * is interpolated, which is least sure for the lowest branches, and can make a real mode imaginary. At ζ = 0 the longitudinal modes have their shift for that direction. The moments make some equivalent directions unlike. Each line is only one of those, and its indices don't say which.", "A negative frequency is an imaginary one.", "Wavevectors q are in the reciprocal axes of the conventional cell.", "The remaining notes are on the crystal's structure and ground state.", "In our tests on oxides, the gap in r²SCAN with a U missed measured ones by 0.5 eV on average, and was about as often too wide as too narrow.", "r²SCAN+U can choose the wrong magnetic order, or give one to a crystal that really has none."], "caution": "Some of these results are doubtful; see the notes after them.", "values": {"has_imaginary_modes": null, "most_imaginary_frequency_cm-1": null, "most_imaginary_at": null, "highest_frequency_cm-1": null, "optical_frequencies_at_gamma_cm-1": null, "highest_longitudinal_frequency_at_gamma_cm-1": null, "frequencies_at_zone_boundary_cm-1": null, "dispersion_cm-1": null, "density_of_states": null, "mean_frequency_cm-1": null, "zero_point_energy_meV_per_atom": null, "vibrational_entropy_J_per_K_mol_atoms": null, "isochoric_heat_capacity_J_per_K_mol_atoms": null}, "structure": {"cell": {"a": 5.98, "b": 6.005, "c": 8.527}, "sites": [["Mn", "4e", 0, 0.25, 0.6256], ["Cr", "4a", 0, 0, 0], ["V", "4c", 0.25, 0.25, 0.25], ["O", "8h", 0, 0.0254, 0.235], ["O", "8i", 0.2211, 0.25, 0.0106]], "relaxed_in": "r²SCAN+U (U = 1.7 eV on Mn, 1 eV on Cr and 1 eV on V)", "starting_structure": "a guess, made by putting other elements into another crystal's structure, and relaxing or resizing it with learned potentials"}, "ground_state": {"method": "r²SCAN+U", "program": "our DFT code", "energy_above_hull_meV_per_atom": 5, "magnetic_order": "ferrimagnetic", "kind_of_order_is_decided_in_this_method": false}, "notes_on_the_results": {"notes": ["There are imaginary modes at 4 of the 6 wavevectors that were calculated. The lowest calculated mode is 706i cm⁻¹ at the zone-boundary point q = (0, 0, 1). It has 88% of its kinetic energy on O and 12% on Cr. O moves furthest. So the crystal, as calculated, would distort at 0 K. But the noise in the force constants is put at 0.27 eV/Å², far above the usual. With a Hubbard U that can mean that the slightest shifts rearrange the electrons, so that the forces aren't proportional to them. The size of that frequency then means little.", "The sums over the modes don't count as values, since they need every mode to be real. With every imaginary mode, which is 2.1% of all, taken as a real one of the same size, the sums over the zone give a mean frequency of 380 cm⁻¹, a zero-point energy of 70.8 meV per atom, and at 298 K an entropy of 16.4 and a heat capacity of 18.6 J/(K·mol of atoms). The lowest gap in the spectrum runs from 470 to 479 cm⁻¹.", "With a Hubbard U, so large an imaginary mode, beside unusually noisy force constants, probably means that the electrons' calculated state is itself unstable, or nearly so, to an order of charges or orbitals that its cell or symmetry leaves out. It then doesn't show that the real crystal distorts. So none of its frequencies counts as a value.", "Its d or f orbitals are ordered, and how its modes split depends on which of their states the search found.", "The remaining notes are on the crystal's structure and ground state.", "The magnetic order is undecided, since the lowest states are too close to rank with confidence."]}, "run_times": {"this_property": ["Our DFT code, r²SCAN+U single point, 210 runs (spin-polarised): from 36 s (14 atoms, 192 k-points) to 3.7 min (28 atoms, 96 k-points) on 16 vCPUs, summing to 7.3 h.", "Our DFT code, PBEsol+U single point, 4 runs (14 atoms, spin-polarised): from 12 s (36 k-points, light settings) to 24 s (4×4×4 k-mesh) on 4 vCPUs (AMD EPYC), summing to 66 s.", "Our DFT code, PBEsol+U search for the lowest filling of the orbitals, 2 runs (14 atoms, 16 k-points, spin-polarised, light settings): 9 to 72 s each on 4 vCPUs (AMD EPYC).", "Our DFT code, PBEsol+U relaxation, 2 runs (14 atoms, spin-polarised): 17 s (4×4×4 k-mesh, 6 steps) and 23 s (240 k-points, 2 steps) on 16 vCPUs (AMD EPYC).", "Our DFT code, PBEsol+U single point with band energies, 2 runs (14 atoms, 240 k-points, spin-polarised): 20 s (bands at 29 k-points) and 28 s (bands at 134 k-points) on 16 vCPUs (AMD EPYC).", "Our DFT code, PBEsol+U DFPT permittivity and Born charges with their ground state (14 atoms, 144 k-points, 288-point k-mesh for the field's response in a reduced basis, spin-polarised): 4.2 min on 16 vCPUs (AMD EPYC).", "phonopy, phonon spectrum and thermal properties from given force constants (14 atoms): 30 s on 4 vCPUs (Intel Xeon).", "phonopy, phonon density of states from given force constants (14 atoms): 14 s on 4 vCPUs (Intel Xeon).", "phonopy, phonon dispersion from given force constants (14 atoms): 3 s on 4 vCPUs (Intel Xeon).", "Together these used 118 vCPU-hours."]}}